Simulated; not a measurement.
{"formula": "Sr4CaY3Te8", "space_group": "R-3m", "property": "optical response and colour of a metal", "method": {"name": "r²SCAN+rVV10", "program": "dft", "known_error": "In our tests on 21 metals, its reflectance near 633 nm missed the measured one by 4 percentage points in the median, but by 19 to 28 in copper, TiN and AuAl₂, and in an earlier test by 38 in VN."}, "notes": ["The spectrum is that of independent particles, without local fields or spin–orbit coupling. The free electrons' damping isn't calculated, but taken as 0.1 eV. The transitions between bands are smeared by 0.1 eV, and their lifetimes, which would smooth peaks and dips, are left out.", "A reflectance is a flat surface's at normal incidence, and the colour is that of its mirror reflection in daylight. They and ε are means over polarisations. The film is free-standing and has that mean ε, and the sunlight is AM1.5G. The sphere is far smaller than the wavelength, and a value for a range is a mean over photon energy.", "The lowest plasmon is taken as the first energy at which ε₁ rises through zero with an ε₂ under 2, or under 5 if that zero is sharp. The strongest peak of energy loss can lie far higher."], "structure": {"cell": {"a": 8.994, "c": 22.394}, "sites": [["Sr", "3a", 0, 0, 0], ["Sr", "9e", 0.5, 0, 0], ["Ca", "3b", 0, 0, 0.5], ["Y", "9d", 0.5, 0, 0.5], ["Te", "6c", 0, 0, 0.244], ["Te", "18h", 0.1653, 0.8347, 0.0891]], "relaxed_in": "r²SCAN+rVV10", "starting_structure": "a calculated one from the Alexandria database"}, "values": {"unscreened_plasma_energy_of_free_electrons_eV": 3.37, "least_unscreened_plasma_energy_over_polarisations_eV": 3.07, "polarisation_of_plasmon_and_onset": "across c", "lowest_plasmon_eV": 1.44, "interband_onset_eV": null, "width_of_clear_window_above_plasmon_eV": 1.44, "reflectance_percent": {"450 nm": 20, "550 nm": 14, "633 nm": 10, "650 nm": 10}, "permittivity_at_633_nm": {"ε1": 3.3, "ε2": 1.3}, "interband_ε2": {"0.5 eV": 5.9, "0.75 eV": 2.6, "1 eV": 2.3, "1.25 eV": 1.6, "1.5 eV": 1.1, "2 eV": 1.1, "3 eV": 2.4, "5 eV": 8.5}, "colour_CIELAB": {"L*": 43, "a*": 0, "b*": -14, "C*": 14}, "sunlight_absorbed_by_an_opaque_piece_percent": 69, "daylight_through_a_10_nm_film_percent": 86, "width_of_hyperbolic_range_eV": 0.0, "absorption_of_a_small_sphere_in_water_um2_per_um3": {"400 to 700 nm": 4.1, "700 to 1350 nm": 22}, "mean_interband_ε2_from_800_to_2500_nm": 2.3}, "ground_state": {"method": "r²SCAN+rVV10", "program": "dft", "energy_above_hull_meV_per_atom": 33, "magnetic_order": "none"}, "notes_on_the_results": {"notes": ["The free electrons' plasma energy is 3.37 eV (3.5 across c and 3.1 along c). The plasmon is given for light polarised across c, where the crystal conducts best. With the transitions between bands, the lowest plasmon lies at 1.44 eV, where that polarisation's ε₁ rises through zero and ε₂, with the free electrons' part, is 1.1. By axis, the lowest plasmons are: 1.44 eV across c and none under 8 eV (a zero at 1.37 eV is too damped) along c.", "Up to 8 eV, the mean ε₂ of the transitions between bands has a local peak of 9.6 at 5.5 eV. For light polarised across c, the ε₂ of the transitions between bands is already over 1 at 0.3 eV, the lowest energy that is looked at, so no onset is given. But it falls under 1 higher up. Counting only energies below 5 eV, it stays there longest from 1.08 eV, and that stretch ends at 2.87 eV. It stays under 1 from the plasmon up to 2.87 eV, which is a clear window of 1.44 eV.", "Between 0.5 and 5 eV, a small sphere of it in water absorbs with its most prominent peak at 1.19 eV, where its cross-section for each volume is 62 μm² per μm³ and ε is −3.3 + 1.5i for the polarisation that absorbs most. The sphere's plasmon needs ε₁ near −3.5 and a small ε₂.", "From 6.00 eV to 6.56 eV, ε₁ is negative for one polarisation and positive for another, and that is the widest of several such stretches. But to count as hyperbolic it has to be larger in size than ε₂ in both, and no such range is 0.05 eV wide. Within that stretch it comes nearest at 6.31 eV, where ε is −0.76 + 6.9i across c and 0.80 + 7.2i along c."]}, "run_times": {"this_property": ["r²SCAN+rVV10 single point with independent-particle optics (16 atoms, 5×5×5 k-mesh, 286 bands, k·p interpolation between the k-points): 56 s on 16 vCPUs (AMD EPYC)."]}}